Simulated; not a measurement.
{"property": "migration barrier of a dopant or an impurity", "host": "Al2O3", "host_structure": "θ-phase", "guest": "Mg", "defect": "interstitial Mg", "charge": 2, "unpaired_electrons": 0, "choice_of_charge": "Only this charge was tried. It needn't be the stable one at a given Fermi level.", "definition": "The highest point of the lowest path that was found on which the guest can travel without end in at least one direction, counted from the defect's lowest form (a form is a relaxed local minimum), at a fixed charge and spin. As for diffusion in equilibrium, the path needn't pass through that form, though a guest that starts there has to get out of it first. The guest may take a host atom's site while that atom stays beside it (within 3.3 Å for the lowest form, unless the path has a lower one, and about 4.7 Å on the way, or 0.3 Å more in the larger cell). It leaves out the energy to form the defect, and any trapping at others.", "method": "Plane-wave PAW DFT in our DFT code, on the host's r²SCAN lattice, with the supercell fixed and all atoms free. Forms were relaxed from many starts and joined by climbing-image elastic bands, in r²SCAN at 420 eV, in 100 sites with one mean-value k-point. The search then went on from its low forms and hops in 240 sites with the Γ point. In all it took 169 relaxations and 119 bands in r²SCAN. r²SCAN's barrier is from single points on the deciding structures, at 520 eV with one mean-value k-point. HSE06's adds to each of those the change from r²SCAN to HSE06 in the 100-site cell, where both relaxed the forms and the bands. HSE06 had no search of its own. The barrier has no spin polarisation. Single points at 420 eV, with the searches' k-points, then tested the lowest form and the highest saddle against r²SCAN's triplet and, if that lay under 2.5 eV above, against a start with opposite spins. Warnings about magnetism can come from those. A charged cell has a uniform background, and no correction, which would nearly cancel in a barrier. There is no zero-point, thermal, spin–orbit or added dispersion term.", "known_errors": "Against measured barriers of interstitials, r²SCAN missed 13 in covalent semiconductors, mostly silicon, by 0.11 eV on average (at worst 0.75 too low); 5 of H, Li and He in TiO₂, SnO₂ and In₂O₃ by 0.42 eV on average (at worst 1.15 too low); and 10 loosely measured ones, most in nitrides, by 0.43 eV on average (at worst 1.15 too low). HSE06 did about as well. None was of a halogen or in HfO₂, ZrO₂ or Al₂O₃, and a measured barrier can include trapping or be along a harder direction. The search can miss a lower form or path. A second one, with other random starts and twice the effort, moved 3 of 97 barriers by over 0.1 eV. VASP, on the same structures, came within 0.02 eV of 18 r²SCAN barriers of closed-shell defects in hosts with a gap, on average, and 0.11 at worst.", "migration_barrier_eV": {"r2SCAN": 0.5, "HSE06": 0.51}, "r2SCAN_barrier_is_for_travel": "along [0 1 0]", "directions": {"about": "These are r²SCAN's as relaxed, and those by extent count from form A. Directions and planes are in the conventional cell, and stand for their equivalents, which together may span more dimensions than one path does. All but the lowest had a lighter search, and so are upper bounds.", "r2SCAN_barriers_by_extent_of_travel_eV": {"along [0 1 0]": 0.5, "within the (2 0 -1) plane": 0.93, "in all three dimensions": 1.48}}, "path": {"about": "Structures and energies here are r²SCAN's as relaxed, before the final single points, and energies count from form A. A letter stands for all of a form's copies by symmetry, and a hop may be taken either way. Up to five of the lowest forms are listed, with those on the path. Other atoms than those named may lie well off their sites.", "forms": {"A": {"r2SCAN_energy_eV": 0.0, "is": "Mg between the sites, with a displaced Al atom 2.5 Å from it. Nearest to the guest are 4 O at 1.86 to 2.11 Å and 1 O at 2.31 Å."}, "B": {"r2SCAN_energy_eV": 0.03, "is": "Mg between the sites, with a displaced Al atom 2.6 Å from it. Nearest to the guest are 4 O at 1.83 to 1.98 Å."}, "C": {"r2SCAN_energy_eV": 0.06, "is": "Mg between the sites. Nearest to the guest are 6 O at 1.98 to 2.02 Å."}, "D": {"r2SCAN_energy_eV": 0.09, "is": "Mg between the sites, with a displaced Al atom 2.5 Å from it. Nearest to the guest are 5 O at 1.83 to 2.05 Å and 1 O at 2.27 Å."}, "E": {"r2SCAN_energy_eV": 0.16, "is": "Mg between the sites, with a displaced Al atom 2.5 Å from it. Nearest to the guest are 4 O at 1.82 to 2.08 Å."}, "F": {"r2SCAN_energy_eV": 0.36, "is": "Mg between the sites. Nearest to the guest are 4 O at 1.93 to 2.01 Å and 2 O at 2.22 to 2.23 Å."}}, "hops": [{"hop": 1, "between": ["A", "F"], "largest_moves": "Al by 1.1 Å and Mg by 0.6 Å", "r2SCAN_energies_along_it_eV": [0.0, 0.22, 0.5, 0.42, 0.36], "is_the_highest": true}, {"hop": 2, "between": ["A", "B"], "largest_moves": "Mg by 0.9 Å", "r2SCAN_energies_along_it_eV": [0.0, 0.05, 0.1, 0.08, 0.03]}], "a_sequence_of_hops_that_repeats": [1, 1, 2, 2], "at_the_highest_saddle": "Nearest to the guest are 5 O at 1.90 to 2.12 Å and 1 O at 2.37 Å."}, "r2SCAN_as_relaxed_by_sites_in_the_supercell_eV": {"100": 0.56, "240": 0.5, "100, for the larger cell's form and saddle": 0.56}, "structures": {"about": "The cells are the host's r²SCAN ones. The atoms are those within 4.5 Å of the guest, in Å from it, as r²SCAN relaxed them. The saddle needn't lie beside the lowest form.", "space_group": "C2/m (12)", "conventional_cell_ang": [[11.807, 0.0, 0.0], [0.0, 2.909, 0.0], [-1.365, 0.0, 5.451]], "supercell_ang": [[2.729, 8.728, -10.903], [2.729, -8.728, -10.903], [-13.171, 0.0, 5.451]], "lowest_form": ["Mg 0.00 0.00 0.00", "O -0.39 0.92 1.58", "O -1.80 -0.51 -0.34", "O 0.75 0.89 -1.54", "O 2.01 -0.50 0.41", "O -0.18 -1.88 1.32", "Al 1.24 -2.10 0.22", "Al 2.24 1.01 -0.59", "O 0.72 -1.94 -1.46", "Al -2.20 0.98 0.97", "Al -0.41 -0.50 2.85", "O -1.78 2.33 -0.29", "Al 1.01 -0.58 -2.75", "Al -2.08 -2.03 0.84", "Al -2.21 -0.56 -2.08", "O 2.10 2.36 0.49", "O -2.27 -0.59 2.19", "O -0.85 -0.55 -3.25", "O 1.45 -0.55 3.11", "O 2.89 -0.47 -2.23", "Al -0.40 2.34 2.82", "Al 0.94 2.37 -2.72", "Al -2.17 2.35 -2.01", "O -1.74 -3.46 -0.31", "Al 1.05 3.74 0.23", "O -3.11 0.91 -2.33", "O -2.29 2.40 2.22", "Al 3.88 -0.62 0.92", "O -0.24 3.79 1.46", "O -3.95 0.90 0.51", "O -0.86 2.33 -3.26", "O 0.70 3.75 -1.50", "O 2.06 -3.56 0.52", "O 4.07 0.88 -0.32", "O -0.74 0.91 4.01", "O 1.45 2.36 3.13", "O 2.88 2.21 -2.15", "Al 2.38 0.90 3.41", "O 1.15 0.89 -4.01", "O -3.10 -2.03 -2.32", "O 3.71 0.89 2.19", "O -3.90 -2.02 0.49", "Al -2.07 3.82 0.83", "O -0.68 -2.01 3.92", "Al 0.99 -3.48 -2.63"], "highest_saddle": ["Mg 0.00 0.00 0.00", "O -1.84 -0.25 -0.40", "O -0.41 1.17 1.47", "O 1.98 -0.14 0.41", "O 0.68 1.13 -1.56", "O -0.24 -1.63 1.33", "O 0.75 -1.65 -1.52", "Al 1.73 -1.82 -0.08", "Al 2.14 1.36 -0.59", "Al -2.19 1.24 0.87", "Al -0.45 -0.26 2.77", "Al -2.10 -1.76 0.80", "Al 0.97 -0.28 -2.82", "Al -2.25 -0.28 -2.13", "O -2.32 -0.31 2.13", "O -1.84 2.63 -0.36", "O 1.41 -0.27 3.07", "O 2.07 2.70 0.47", "O -0.89 -0.28 -3.31", "O -1.80 -3.19 -0.37", "O 2.86 -0.20 -2.33", "Al -0.44 2.60 2.74", "Al 0.88 2.64 -2.76", "Al 3.83 -0.27 0.92", "O 2.02 -3.36 0.53", "Al -2.22 2.63 -2.06", "O -3.15 1.19 -2.39", "O -2.32 2.67 2.15", "Al 0.99 4.04 0.17", "O -3.98 1.18 0.46", "O -0.77 1.18 3.93", "O 3.78 -1.75 -0.34", "O 4.00 1.18 -0.38", "Al -0.41 -3.16 2.73", "Al 2.33 1.19 3.37", "O 1.40 2.64 3.07", "Al 0.93 -3.21 -2.72", "O -3.14 -1.75 -2.38", "O -0.91 2.60 -3.31", "O -0.74 -1.73 3.88", "O -0.30 4.07 1.40", "O -3.93 -1.74 0.44", "O 2.80 2.49 -2.20", "O 0.65 4.03 -1.56", "O 1.11 1.18 -4.06", "Al -2.19 -3.19 -2.07", "O 3.67 1.19 2.15", "O -2.25 -3.18 2.13", "Al 2.32 -1.72 3.40"]}, "warnings_in_any_run_including_those_set_aside": {"cutoff_below_recommended": "The cutoff of 420 eV is below the recommended 500 eV.", "barrier_in_doubt": "The path is highest at an end point, so it has no barrier, to the accuracy of force_tolerance.", "neb_end_point": "The last end point is at least 0.148 eV higher than another geometry on the same side of the energy maximum, so the barrier from this end point is underestimated.", "lost_moment": "An atom or the cell lost its initial magnetic moment."}, "run_times": ["a first look at one charge, with several r²SCAN relaxations side by side, in our DFT code (101 atoms): 137 s on 16 vCPUs (AMD EPYC).", "a stretch of the search, which is many r²SCAN relaxations and elastic bands, in our DFT code, 3 runs (101 to 241 atoms): 484 to 6,157 s each on 16 vCPUs (AMD EPYC).", "r²SCAN single point, in our DFT code, 2 runs (101 atoms): 13 to 14 s each on 16 vCPUs (AMD EPYC).", "r²SCAN single point, at the higher cutoff and on the finer mesh, in our DFT code, 4 runs (241 atoms): 32 to 42 s each on 16 vCPUs (AMD EPYC).", "relaxations in r²SCAN and then in HSE06, in our DFT code, 3 runs (101 atoms): 53 to 55 s each on 16 vCPUs (AMD EPYC).", "elastic bands in r²SCAN and then in HSE06, with their ends' relaxations, in our DFT code (101 atoms): 190 s on 16 vCPUs (AMD EPYC).", "HSE06 single point, in our DFT code (101 atoms): 34 s on 16 vCPUs (AMD EPYC).", "r²SCAN single points that test a closed shell against spin-polarised states, in our DFT code, 3 runs (101 to 241 atoms): 39 to 82 s each on 16 vCPUs (AMD EPYC)."]}